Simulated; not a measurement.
{"formula": "Li2Pd3B", "space_group": "P4_332", "property": "the elastic constants, and the bulk, shear and Young's moduli, in a hybrid", "method": {"name": "small strains in a hybrid, starting from the crystal as relaxed in r²SCANh", "program": "dft", "run_in": "r²SCANh", "as_run": ["There are no elastic constants in r²SCANh. A strained cell's energy doesn't fit a stress that is linear in the strain, as happens near an instability. That was in r²SCAN at the hybrid's lattice, where the cells are first relaxed, so none was run in the hybrid."], "in_general": "The crystal is strained slightly along each independent direction, in the hybrid that relaxed it and its own magnetic order. Each cell's atoms are relaxed on a coarse k-mesh, and r²SCAN's change of stress on a fine one corrects for that, except in a magnetic or correlated insulator, or where a strain nearly closes r²SCAN's gap. The moduli are Hill's means at 0 K. The DFT code relaxes the crystal and each strained cell's atoms, and gives the stresses. Our own scripts combine them and fit the constants."}, "structure": {"cell": {"a": 6.759}, "sites": [["Li", "8c", 0.4454, 0.4454, 0.4454], ["Pd", "12d", 0.125, 0.6944, 0.5556], ["B", "4a", 0.125, 0.125, 0.125]], "relaxed_in": "r²SCANh", "starting_structure": "a measured one from the Crystallography Open Database"}, "values": {"bulk_modulus_in_GPa": null, "shear_modulus_in_GPa": null, "Young's_modulus_in_GPa": null}, "notes_on_the_results": {"notes": ["There are no elastic constants in r²SCANh. A strained cell's energy doesn't fit a stress that is linear in the strain, as happens near an instability. That was in r²SCAN at the hybrid's lattice, where the cells are first relaxed, so none was run in the hybrid."]}, "run_times": {"this_calculation": ["r²SCAN relaxation in a fixed cell for the elastic constants, 3 runs (24 atoms, 9×9×9 k-mesh): from 26 s (2 steps) to 18 min (11 steps) on 16 vCPUs, summing to 25 min."]}}